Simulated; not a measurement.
{"formula": "K3Nd(PO4)2", "space_group": "P2_1/m", "property": "band gap", "method": {"name": "HSE06, without phonons or spin–orbit coupling", "program": "our DFT code"}, "notes": ["HSE06's band edges were sought on its k-mesh, at points where the ground state's bands lie at or near their edges, and where its own levels pointed to a narrower gap. So a place that symmetry doesn't fix is usually taken from those bands, and is only rough.", "Real 4f levels can lie within the gap, and absorb light below it.", "Coordinates of k are in the reciprocal axes of the conventional cell.", "The remaining notes are on the crystal's structure and ground state.", "Nd is calculated as trivalent, with its 4f electrons held in the core, so their moment and levels are left out. Its PAW file is pslibrary's, regenerated with an added f projector that was set by agreement with VASP."], "structure": {"cell": {"a": 7.439, "b": 5.649, "c": 9.551, "beta": 90.77}, "sites": [["K", "2e", 0.008, 0.25, 0.1898], ["K", "2e", 0.3001, 0.25, 0.9173], ["K", "2e", 0.863, 0.25, 0.5942], ["Nd", "2e", 0.5069, 0.25, 0.2926], ["P", "2e", 0.3033, 0.25, 0.5745], ["P", "2e", 0.7359, 0.25, 0.9141], ["O", "2e", 0.2166, 0.25, 0.4261], ["O", "2e", 0.509, 0.25, 0.5547], ["O", "2e", 0.6789, 0.25, 0.0693], ["O", "2e", 0.9398, 0.25, 0.9002], ["O", "4f", 0.2459, 0.0266, 0.6555], ["O", "4f", 0.3434, 0.5274, 0.159]], "relaxed_in": "r²SCAN", "starting_structure": "a calculated one from the Materials Project"}, "values": {"band_gap_eV": 6.71, "gap_type": "indirect", "valence_top_at": "near k = (0, 0.43, 0.5)", "conduction_bottom_at": "Γ", "least_direct_gap_eV": 6.75, "least_direct_gap_at": "Γ"}, "ground_state": {"method": "r²SCAN", "program": "our DFT code", "energy_above_hull_meV_per_atom": 0, "band_gap_eV": 5.63, "magnetic_order_without_4f_moments": "none"}, "notes_on_the_results": {"on_the_method": {"known_error": "In our tests on 19 crystals other than halides to which it gave over 6 eV, HSE06 missed the measured gap, mostly an edge of absorption, by 0.65 eV on average, and was usually too narrow."}}, "run_times": {"this_property": ["Our DFT code, HSE06 single point with band energies (28 atoms, 18 k-points, bands at 7 k-points): 3.2 min on 16 vCPUs (AMD EPYC)."]}}